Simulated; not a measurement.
{"series": "Core levels after adsorption of compounds of Zr on amorphous Al₂O₃ with 7.2 OH per nm²", "what_changes": "the ligands", "about": "These values are gathered from the members' own records, and the series may have further members that aren't given here. A pair of members is compared in the methods that have both. The methods disagree on it if two put it in opposite orders, each by more than any stated margin, and it's otherwise too close to tell if one is within that margin. Signs are counted likewise. A percentage is null where the mean size is within the margin. Agreement between methods doesn't show that they're right.", "quantities": [{"quantity": "Zr 3d5/2 binding energy from the clean face's vacuum level, in eV", "methods_and_checks": ["Plane-wave PAW DFT in VASP 6.6.1, as the difference of total energies with and without a core hole, corrected on a surface for the hole's periodic images. Each functional takes the same structure, which r²SCAN+rVV10 in our DFT code relaxed, mostly from a learned potential's proposal. Each element's binding energies are tied to one measured line, so the functionals' agreement on their size shows little, and it's their changes between members that test them. The runs have a frozen core, and on our test molecules r²SCAN's 2p shifts of Al, Si, P and S were on average 6 to 7% larger than all-electron PySCF's, by up to 0.6 eV, and some metals' were off by as large a share or more. A small shift whose initial- and final-state parts nearly cancel can be off by a larger one. A member with unlike atoms of an element gives the sort that its note names. Unless the quantity names an element, that atom can be of another element from one member to the next, as the one that binds comes first. Outside metals each face has its own zero, its vacuum level, so a change of binding energy between faces includes that of their potentials, and spectra wouldn't show it as it stands. Members can differ in their site and coverage, and their own records have the known errors."], "members": [{"member": "ZrCl4", "note": "3d5/2 of Zr in ZrCl4, bonded to 4 Cl, and to 3 O of the surface; its sort is unchecked against measurements", "r²SCAN": 187.45, "HSE06": 187.49, "PBEsol": 186.99}, {"member": "Zr(NMe2)4", "note": "3d5/2 of Zr in Zr(NMe2)4, bonded to 4 N, and to O of the surface; its sort is unchecked against measurements", "r²SCAN": 185.85, "HSE06": 185.87, "PBEsol": 185.52}, {"member": "ZrCp(NMe2)3", "note": "3d5/2 of Zr in ZrCp(NMe2)3, bonded to 3 N and 5 C; its sort is unchecked against measurements", "r²SCAN": 186.37, "HSE06": 186.32, "PBEsol": 186.07}, {"member": "Zr(NEtMe)4", "note": "3d5/2 of Zr in Zr(NEtMe)4, bonded to 4 N, and to O of the surface; its sort is unchecked against measurements", "r²SCAN": 185.94, "HSE06": 185.97, "PBEsol": 185.6}], "agreement": {"margin": 0.1, "all methods": {"on_each_member's_sign": {"agree": 4, "disagree": 0}, "on_each_pair's_order": {"agree": 5, "disagree": 0, "too_close_to_tell": 1}}, "HSE06 against r²SCAN": {"on_each_member's_sign": {"agree": 4, "disagree": 0}, "on_each_pair's_order": {"agree": 5, "disagree": 0, "too_close_to_tell": 1}, "mean_difference": 0.01, "mean_absolute_difference_as_percent_of_the_mean_size": 0.0, "mean_absolute_difference_in_changes_between_members_as_percent_of_their_mean_size": 5.4}, "PBEsol against r²SCAN": {"on_each_member's_sign": {"agree": 4, "disagree": 0}, "on_each_pair's_order": {"agree": 5, "disagree": 0, "too_close_to_tell": 1}, "mean_difference": -0.357, "mean_absolute_difference_as_percent_of_the_mean_size": 0.2, "mean_absolute_difference_in_changes_between_members_as_percent_of_their_mean_size": 9.4}}}, {"quantity": "shift of the named atom's line from the free molecule's, in eV", "methods_and_checks": ["Plane-wave PAW DFT in VASP 6.6.1, as the difference of total energies with and without a core hole, corrected on a surface for the hole's periodic images. Each functional takes the same structure, which r²SCAN+rVV10 in our DFT code relaxed, mostly from a learned potential's proposal. Each element's binding energies are tied to one measured line, so the functionals' agreement on their size shows little, and it's their changes between members that test them. The runs have a frozen core, and on our test molecules r²SCAN's 2p shifts of Al, Si, P and S were on average 6 to 7% larger than all-electron PySCF's, by up to 0.6 eV, and some metals' were off by as large a share or more. A small shift whose initial- and final-state parts nearly cancel can be off by a larger one. A member with unlike atoms of an element gives the sort that its note names. Unless the quantity names an element, that atom can be of another element from one member to the next, as the one that binds comes first. Outside metals each face has its own zero, its vacuum level, so a change of binding energy between faces includes that of their potentials, and spectra wouldn't show it as it stands. Members can differ in their site and coverage, and their own records have the known errors."], "members": [{"member": "ZrCl4", "note": "3d5/2 of Zr in ZrCl4, bonded to 4 Cl, and to 3 O of the surface; counted from free ZrCl4's Zr bonded to 4 Cl; its sort is unchecked against measurements", "r²SCAN": -1.9, "HSE06": -1.86, "PBEsol": -1.96}, {"member": "Zr(NMe2)4", "note": "3d5/2 of Zr in Zr(NMe2)4, bonded to 4 N, and to O of the surface; counted from free Zr(NMe2)4's Zr bonded to 4 N; its sort is unchecked against measurements", "r²SCAN": 0.63, "HSE06": 0.65, "PBEsol": 0.58}, {"member": "ZrCp(NMe2)3", "note": "3d5/2 of Zr in ZrCp(NMe2)3, bonded to 3 N and 5 C; counted from free ZrCp(NMe2)3's Zr bonded to 3 N and 5 C; its sort is unchecked against measurements", "r²SCAN": 0.91, "HSE06": 0.93, "PBEsol": 0.89}, {"member": "Zr(NEtMe)4", "note": "3d5/2 of Zr in Zr(NEtMe)4, bonded to 4 N, and to O of the surface; counted from free Zr(NEtMe)4's Zr bonded to 4 N; its sort is unchecked against measurements", "r²SCAN": 0.79, "HSE06": 0.82, "PBEsol": 0.74}], "agreement": {"margin": 0.1, "all methods": {"on_each_member's_sign": {"agree": 4, "disagree": 0}, "on_each_pair's_order": {"agree": 6, "disagree": 0}}, "HSE06 against r²SCAN": {"on_each_member's_sign": {"agree": 4, "disagree": 0}, "on_each_pair's_order": {"agree": 6, "disagree": 0}, "mean_difference": 0.0275, "mean_absolute_difference_as_percent_of_the_mean_size": 2.6, "mean_absolute_difference_in_changes_between_members_as_percent_of_their_mean_size": 0.8}, "PBEsol against r²SCAN": {"on_each_member's_sign": {"agree": 4, "disagree": 0}, "on_each_pair's_order": {"agree": 6, "disagree": 0}, "mean_difference": -0.045, "mean_absolute_difference_as_percent_of_the_mean_size": 4.3, "mean_absolute_difference_in_changes_between_members_as_percent_of_their_mean_size": 1.4}}}, {"quantity": "shift from the substrate's own line, of a surface atom that the species has changed, in eV", "methods_and_checks": ["Plane-wave PAW DFT in VASP 6.6.1, as the difference of total energies with and without a core hole, corrected on a surface for the hole's periodic images. Each functional takes the same structure, which r²SCAN+rVV10 in our DFT code relaxed, mostly from a learned potential's proposal. Each element's binding energies are tied to one measured line, so the functionals' agreement on their size shows little, and it's their changes between members that test them. The runs have a frozen core, and on our test molecules r²SCAN's 2p shifts of Al, Si, P and S were on average 6 to 7% larger than all-electron PySCF's, by up to 0.6 eV, and some metals' were off by as large a share or more. A small shift whose initial- and final-state parts nearly cancel can be off by a larger one. A member with unlike atoms of an element gives the sort that its note names. Unless the quantity names an element, that atom can be of another element from one member to the next, as the one that binds comes first. Outside metals each face has its own zero, its vacuum level, so a change of binding energy between faces includes that of their potentials, and spectra wouldn't show it as it stands. Members can differ in their site and coverage, and their own records have the known errors."], "members": [{"member": "ZrCl4", "note": "1s of surface O bonded to H and 2 Al, and to Zr of the species; its sort is unchecked against measurements", "r²SCAN": 1.28, "HSE06": 1.32, "PBEsol": 1.22}, {"member": "Zr(NMe2)4", "note": "1s of surface O bonded to H and 2 Al, and to Zr of the species; its sort is unchecked against measurements", "r²SCAN": 1.19, "HSE06": 1.22, "PBEsol": 1.11}, {"member": "ZrCp(NMe2)3", "note": "2p3/2 of surface Al bonded to 4 O, and to N of the species; its sort is unchecked against measurements", "r²SCAN": 0.3, "HSE06": 0.31, "PBEsol": 0.27}, {"member": "Zr(NEtMe)4", "note": "1s of surface O bonded to H and 2 Al, and to Zr of the species; its sort is unchecked against measurements", "r²SCAN": 1.21, "HSE06": 1.24, "PBEsol": 1.13}], "agreement": {"margin": 0.1, "all methods": {"on_each_member's_sign": {"agree": 4, "disagree": 0}, "on_each_pair's_order": {"agree": 3, "disagree": 0, "too_close_to_tell": 3}}, "HSE06 against r²SCAN": {"on_each_member's_sign": {"agree": 4, "disagree": 0}, "on_each_pair's_order": {"agree": 3, "disagree": 0, "too_close_to_tell": 3}, "mean_difference": 0.0275, "mean_absolute_difference_as_percent_of_the_mean_size": 2.8, "mean_absolute_difference_in_changes_between_members_as_percent_of_their_mean_size": 3.0}, "PBEsol against r²SCAN": {"on_each_member's_sign": {"agree": 4, "disagree": 0}, "on_each_pair's_order": {"agree": 3, "disagree": 0, "too_close_to_tell": 3}, "mean_difference": -0.0625, "mean_absolute_difference_as_percent_of_the_mean_size": 6.3, "mean_absolute_difference_in_changes_between_members_as_percent_of_their_mean_size": 5.7}}}, {"quantity": "N 1s binding energy from the clean face's vacuum level, in eV", "methods_and_checks": ["Plane-wave PAW DFT in VASP 6.6.1, as the difference of total energies with and without a core hole, corrected on a surface for the hole's periodic images. Each functional takes the same structure, which r²SCAN+rVV10 in our DFT code relaxed, mostly from a learned potential's proposal. Each element's binding energies are tied to one measured line, so the functionals' agreement on their size shows little, and it's their changes between members that test them. The runs have a frozen core, and on our test molecules r²SCAN's 2p shifts of Al, Si, P and S were on average 6 to 7% larger than all-electron PySCF's, by up to 0.6 eV, and some metals' were off by as large a share or more. A small shift whose initial- and final-state parts nearly cancel can be off by a larger one. A member with unlike atoms of an element gives the sort that its note names. Unless the quantity names an element, that atom can be of another element from one member to the next, as the one that binds comes first. Outside metals each face has its own zero, its vacuum level, so a change of binding energy between faces includes that of their potentials, and spectra wouldn't show it as it stands. Members can differ in their site and coverage, and their own records have the known errors."], "members": [{"member": "Zr(NMe2)4", "note": "1s of N in Zr(NMe2)4, bonded to 2 C and Zr, and to Al of the surface; its sort is unchecked against measurements", "r²SCAN": 403.3, "HSE06": 403.42, "PBEsol": 403.42}, {"member": "ZrCp(NMe2)3", "note": "1s of N in ZrCp(NMe2)3, bonded to 2 C and Zr, and to Al of the surface; its sort is unchecked against measurements", "r²SCAN": 403.57, "HSE06": 403.68, "PBEsol": 403.69}, {"member": "Zr(NEtMe)4", "note": "1s of N in Zr(NEtMe)4, bonded to 2 C and Zr, and to Al of the surface; its sort is unchecked against measurements", "r²SCAN": 403.34, "HSE06": 403.46, "PBEsol": 403.46}], "agreement": {"margin": 0.1, "all methods": {"on_each_member's_sign": {"agree": 3, "disagree": 0}, "on_each_pair's_order": {"agree": 2, "disagree": 0, "too_close_to_tell": 1}}, "HSE06 against r²SCAN": {"on_each_member's_sign": {"agree": 3, "disagree": 0}, "on_each_pair's_order": {"agree": 2, "disagree": 0, "too_close_to_tell": 1}, "mean_difference": 0.117, "mean_absolute_difference_as_percent_of_the_mean_size": 0.0, "mean_absolute_difference_in_changes_between_members_as_percent_of_their_mean_size": 3.7}, "PBEsol against r²SCAN": {"on_each_member's_sign": {"agree": 3, "disagree": 0}, "on_each_pair's_order": {"agree": 2, "disagree": 0, "too_close_to_tell": 1}, "mean_difference": 0.12, "mean_absolute_difference_as_percent_of_the_mean_size": 0.0, "mean_absolute_difference_in_changes_between_members_as_percent_of_their_mean_size": 0.0}}}, {"quantity": "C 1s binding energy from the clean face's vacuum level, in eV", "methods_and_checks": ["Plane-wave PAW DFT in VASP 6.6.1, as the difference of total energies with and without a core hole, corrected on a surface for the hole's periodic images. Each functional takes the same structure, which r²SCAN+rVV10 in our DFT code relaxed, mostly from a learned potential's proposal. Each element's binding energies are tied to one measured line, so the functionals' agreement on their size shows little, and it's their changes between members that test them. The runs have a frozen core, and on our test molecules r²SCAN's 2p shifts of Al, Si, P and S were on average 6 to 7% larger than all-electron PySCF's, by up to 0.6 eV, and some metals' were off by as large a share or more. A small shift whose initial- and final-state parts nearly cancel can be off by a larger one. A member with unlike atoms of an element gives the sort that its note names. Unless the quantity names an element, that atom can be of another element from one member to the next, as the one that binds comes first. Outside metals each face has its own zero, its vacuum level, so a change of binding energy between faces includes that of their potentials, and spectra wouldn't show it as it stands. Members can differ in their site and coverage, and their own records have the known errors."], "members": [{"member": "Zr(NMe2)4", "note": "1s of C in Zr(NMe2)4, bonded to 3 H and N; its sort is unchecked against measurements", "r²SCAN": 290.48, "HSE06": 290.52, "PBEsol": 290.41}, {"member": "ZrCp(NMe2)3", "note": "1s of C in ZrCp(NMe2)3, bonded to 3 H and N; its sort is unchecked against measurements", "r²SCAN": 290.83, "HSE06": 290.85, "PBEsol": 290.79}, {"member": "Zr(NEtMe)4", "note": "1s of C in Zr(NEtMe)4, bonded to 3 H and N; its sort is unchecked against measurements", "r²SCAN": 290.5, "HSE06": 290.56, "PBEsol": 290.44}], "agreement": {"margin": 0.1, "all methods": {"on_each_member's_sign": {"agree": 3, "disagree": 0}, "on_each_pair's_order": {"agree": 2, "disagree": 0, "too_close_to_tell": 1}}, "HSE06 against r²SCAN": {"on_each_member's_sign": {"agree": 3, "disagree": 0}, "on_each_pair's_order": {"agree": 2, "disagree": 0, "too_close_to_tell": 1}, "mean_difference": 0.04, "mean_absolute_difference_as_percent_of_the_mean_size": 0.0, "mean_absolute_difference_in_changes_between_members_as_percent_of_their_mean_size": 11.4}, "PBEsol against r²SCAN": {"on_each_member's_sign": {"agree": 3, "disagree": 0}, "on_each_pair's_order": {"agree": 2, "disagree": 0, "too_close_to_tell": 1}, "mean_difference": -0.0567, "mean_absolute_difference_as_percent_of_the_mean_size": 0.0, "mean_absolute_difference_in_changes_between_members_as_percent_of_their_mean_size": 8.6}}}]}